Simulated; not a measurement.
{"material": "amorphous Ga₀.₇Ti₀.₃O₁.₆₅ on Ge", "family": "amorphous insulators on silicon, germanium and other cubic channels", "design": {"channel": "Ge", "host": "Ga", "guest": "Ti", "share": 0.3, "nitrogen": 0}, "what": "one periodic stack of amorphous Ga₀.₇Ti₀.₃O₁.₆₅ and Ge(001), with two interfaces", "formula": "Ga38Ti16Ge88O105", "method": "A stack is periodic, with two abrupt interfaces on Ge(001), and has no native oxide, interlayer, hydrogen or fixed charge. The insulator has just enough extra anions to take the electrons of the faces' cut bonds. The insulator was melted and quenched between the faces by the learned potential PET-MAD, with every mass set to 25 u, under restraints that keep the channel whole, its back bonds free of anions, the anions apart and the film unpolarised. Then r²SCAN relaxed it for up to about eight steps at one k-point, with the channel's inner planes held, and lined up the two sides by the potentials at their atoms. The insulator's edges are medians over 6 cells of the glass alone, which PET-MAD quenched and r²SCAN relaxed. They are from PBE0 with 1/ε∞ of exact exchange, in one snapshot of PET-MAD's zero-point and 300 K vibrations. The channel's edges are HSE06's at r²SCAN's lattice, with the valence edge raised as spin–orbit coupling raises r²SCAN's. The code is our DFT code, but for the channel's lattice and spin–orbit shift and the glass's ε∞, which are VASP's.", "check_against_measurements": {"summary": "This method failed its check, against internal photoemission from one group on 12 channels and photoemission from seven groups on silicon. Between channels, a change in the insulator's conduction edge over the channel's valence edge was 0.68 eV off (root mean square), where 0.5 was allowed and predicting no change gives 0.70. A change of insulator was 0.69 eV off for electrons, against 0.64, and 0.87 for holes, against 0.92. Without silica, both were about twice as far off as predicting no change. Against internal photoemission, the conduction edges of insulators other than silica lay 0.5 eV too low on silicon, on average, and 0.5 eV too high on germanium. Barriers for holes were 0.7 eV too high on average, and Al₂O₃'s and HfO₂'s on silicon 0.9 to 2.3 eV too high. Nine of the alloy channels weren't compared, SiGe among them. The channel's gap, which the barrier for electrons subtracts, is unchecked, as are the density, the permittivity and the bonds.", "properties": {}}, "caveats": ["The potential feels no long-range field, and it sets where the ions near the interface end up, and so the interface's dipole. Melting eight pairs again in r²SCAN moved their mean barriers by up to 0.7 eV, and the standard errors leave that out.", "A stack has a gap if r²SCAN gives it over 0.3 eV at its one k-point. The others are averaged in, and the mean is unsound if they are the majority.", "By our own rule, a cell is partly crystallised if its cations' strongest Bragg peak is over half a perfect crystal's. Glassy ones have 0.15 to 0.4 of it, and some lie between.", "The hybrid's gaps of these glasses can miss those of real films by about 2 eV either way. Silica's is 9.9 eV against a measured 8.9 (Afanas'ev and Stesmans, 2000)."], "this_stack": {"electron_barrier_ev": 1.274, "hole_barrier_ev": 3.334, "r2scan_gap_at_one_k_point_ev": 0.827}, "mean_of_all_stacks": {"electron_barrier_ev": 1.002, "hole_barrier_ev": 3.605, "percent_with_a_gap": 100.0}, "partly_crystallised": false, "strongest_bragg_peak_of_the_cations": 0.171, "mean_atom_of_the_channel_faces": {"bonds_to_insulator_anions": 2.062, "bonds_to_insulator_cations": 0.0, "bonds_along_the_face": 0.0, "share_with_under_four_bonds": 0.0}, "largest_force_left_ev_angstrom": 0.207, "quench_ps": 13.8, "structure_from_learned_potential": {"lattice_angstrom": [[11.361, 0.0, 0.0], [0.0, 11.361, 0.0], [0.0, 0.0, 34.134]], "sites_fractional": [["Ge", 0.0157, 0.025, 0.4172], ["Ge", 0.2282, 0.2281, 0.4129], ["Ge", 0.9902, 0.4734, 0.4154], ["Ge", 0.2743, 0.7644, 0.4146], ["Ge", 0.4868, 0.9749, 0.4206], ["Ge", 0.7759, 0.2724, 0.413], ["Ge", 0.5171, 0.5269, 0.4221], ["Ge", 0.7288, 0.7438, 0.4169], ["Ge", 0.124, 0.3701, 0.3716], ["Ge", 0.3774, 0.1185, 0.377], ["Ge", 0.1234, 0.8768, 0.3776], ["Ge", 0.3812, 0.6232, 0.3743], ["Ge", 0.622, 0.3805, 0.3783], ["Ge", 0.8802, 0.1289, 0.3727], ["Ge", 0.6228, 0.8779, 0.374], ["Ge", 0.8792, 0.6278, 0.3793], ["Ge", 0.0009, 0.2495, 0.3305], ["Ge", 0.2511, 0.9971, 0.3342], ["Ge", 0.0005, 0.7501, 0.3354], ["Ge", 0.2516, 0.5003, 0.3337], ["Ge", 0.5008, 0.2502, 0.3359], ["Ge", 0.7512, 0.0022, 0.3338], ["Ge", 0.5009, 0.7505, 0.3324], ["Ge", 0.7501, 0.5044, 0.3355], ["Ge", 0.125, 0.125, 0.2912], ["Ge", 0.375, 0.375, 0.2912], ["Ge", 0.125, 0.625, 0.2912], ["Ge", 0.375, 0.875, 0.2912], ["Ge", 0.625, 0.125, 0.2912], ["Ge", 0.875, 0.375, 0.2912], ["Ge", 0.625, 0.625, 0.2912], ["Ge", 0.875, 0.875, 0.2912], ["Ge", 0.0, 0.0, 0.2496], ["Ge", 0.25, 0.25, 0.2496], ["Ge", 0.0, 0.5, 0.2496], ["Ge", 0.25, 0.75, 0.2496], ["Ge", 0.5, 0.0, 0.2496], ["Ge", 0.75, 0.25, 0.2496], ["Ge", 0.5, 0.5, 0.2496], ["Ge", 0.75, 0.75, 0.2496], ["Ge", 0.125, 0.375, 0.208], ["Ge", 0.375, 0.125, 0.208], ["Ge", 0.125, 0.875, 0.208], ["Ge", 0.375, 0.625, 0.208], ["Ge", 0.625, 0.375, 0.208], ["Ge", 0.875, 0.125, 0.208], ["Ge", 0.625, 0.875, 0.208], ["Ge", 0.875, 0.625, 0.208], ["Ge", 0.0, 0.25, 0.1664], ["Ge", 0.25, 0.0, 0.1664], ["Ge", 0.0, 0.75, 0.1664], ["Ge", 0.25, 0.5, 0.1664], ["Ge", 0.5, 0.25, 0.1664], ["Ge", 0.75, 0.0, 0.1664], ["Ge", 0.5, 0.75, 0.1664], ["Ge", 0.75, 0.5, 0.1664], ["Ge", 0.125, 0.125, 0.1248], ["Ge", 0.375, 0.375, 0.1248], ["Ge", 0.125, 0.625, 0.1248], ["Ge", 0.375, 0.875, 0.1248], ["Ge", 0.625, 0.125, 0.1248], ["Ge", 0.875, 0.375, 0.1248], ["Ge", 0.625, 0.625, 0.1248], ["Ge", 0.875, 0.875, 0.1248], ["Ge", 0.001, 0.9982, 0.0788], ["Ge", 0.2476, 0.251, 0.0834], ["Ge", 0.0034, 0.4913, 0.0839], ["Ge", 0.2506, 0.7534, 0.0823], ["Ge", 0.5011, 0.0006, 0.0788], ["Ge", 0.7512, 0.2481, 0.0802], ["Ge", 0.5006, 0.4979, 0.0853], ["Ge", 0.7551, 0.751, 0.0815], ["Ge", 0.1113, 0.3559, 0.0403], ["Ge", 0.3652, 0.131, 0.0388], ["Ge", 0.1292, 0.868, 0.0359], ["Ge", 0.379, 0.6218, 0.0451], ["Ge", 0.6172, 0.3765, 0.0416], ["Ge", 0.8802, 0.1311, 0.0349], ["Ge", 0.6346, 0.8745, 0.0368], ["Ge", 0.8812, 0.6149, 0.043], ["Ge", 0.0167, 0.2222, 0.9793], ["Ge", 0.2313, 0.0206, 0.9947], ["Ge", 0.0359, 0.6962, 0.9999], ["Ge", 0.2424, 0.4965, 0.0084], ["Ge", 0.4582, 0.2924, 0.9991], ["Ge", 0.7501, 0.0104, 0.991], ["Ge", 0.5273, 0.7153, 0.0026], ["Ge", 0.7345, 0.512, 0.0023], ["Ti", 0.3338, 0.3372, 0.7741], ["O", 0.9649, 0.7099, 0.6332], ["Ga", 0.2229, 0.115, 0.768], ["O", 0.1851, 0.3278, 0.6654], ["O", 0.7057, 0.7394, 0.8181], ["Ti", 0.281, 0.958, 0.5377], ["O", 0.2987, 0.2891, 0.4528], ["O", 0.4861, 0.1368, 0.8783], ["O", 0.9537, 0.8279, 0.8001], ["Ga", 0.07, 0.7406, 0.774], ["O", 0.5309, 0.8948, 0.859], ["Ga", 0.9064, 0.5468, 0.7173], ["Ga", 0.4011, 0.3899, 0.9202], ["O", 0.8045, 0.6122, 0.6812], ["Ti", 0.0927, 0.2705, 0.7029], ["Ga", 0.1881, 0.4032, 0.5555], ["O", 0.0792, 0.2472, 0.8661], ["Ga", 0.3287, 0.1745, 0.8633], ["Ti", 0.969, 0.8336, 0.9206], ["O", 0.251, 0.8257, 0.8059], ["Ga", 0.6477, 0.7812, 0.8695], ["O", 0.6304, 0.1979, 0.8153], ["Ga", 0.6221, 0.1625, 0.4889], ["O", 0.6931, 0.0683, 0.5254], ["Ga", 0.5771, 0.6162, 0.5816], ["O", 0.2999, 0.4818, 0.7382], ["O", 0.321, 0.9956, 0.9542], ["O", 0.9518, 0.9847, 0.4612], ["O", 0.9609, 0.937, 0.6799], ["Ga", 0.8673, 0.76, 0.8399], ["O", 0.32, 0.1906, 0.8087], ["O", 0.1027, 0.8823, 0.7475], ["O", 0.5814, 0.0514, 0.7255], ["Ga", 0.1131, 0.7134, 0.651], ["O", 0.2821, 0.3024, 0.896], ["O", 0.1513, 0.5663, 0.5344], ["O", 0.1928, 0.2769, 0.7519], ["O", 0.7958, 0.8212, 0.8845], ["O", 0.5613, 0.0078, 0.4672], ["O", 0.7052, 0.293, 0.8961], ["O", 0.8814, 0.0735, 0.7588], ["O", 0.5139, 0.2761, 0.4986], ["Ti", 0.3314, 0.8522, 0.7605], ["O", 0.7258, 0.656, 0.5965], ["O", 0.8041, 0.4307, 0.9662], ["O", 0.2219, 0.052, 0.8741], ["O", 0.8789, 0.3752, 0.432], ["Ga", 0.8329, 0.1471, 0.7129], ["O", 0.3312, 0.7317, 0.7236], ["O", 0.4589, 0.5307, 0.4705], ["O", 0.9782, 0.9922, 0.8888], ["O", 0.6221, 0.4939, 0.8259], ["Ga", 0.3549, 0.229, 0.4982], ["O", 0.1454, 0.6021, 0.787], ["O", 0.5301, 0.9547, 0.6483], ["O", 0.8997, 0.1279, 0.8349], ["O", 0.4735, 0.8321, 0.7876], ["O", 0.083, 0.0388, 0.6223], ["Ti", 0.4032, 0.5888, 0.7118], ["O", 0.7043, 0.0646, 0.8887], ["O", 0.613, 0.9048, 0.5638], ["Ga", 0.1446, 0.5401, 0.7315], ["Ti", 0.6349, 0.9526, 0.6877], ["O", 0.3432, 0.9522, 0.5897], ["O", 0.1887, 0.7553, 0.6012], ["Ga", 0.2567, 0.4662, 0.65], ["O", 0.2554, 0.6845, 0.4604], ["Ti", 0.2648, 0.6487, 0.567], ["Ga", 0.4157, 0.6972, 0.9187], ["O", 0.3291, 0.8077, 0.8895], ["Ti", 0.8065, 0.7266, 0.6344], ["Ga", 0.805, 0.1921, 0.7972], ["O", 0.1364, 0.0052, 0.5489], ["O", 0.3494, 0.4053, 0.979], ["O", 0.023, 0.4264, 0.7207], ["O", 0.7906, 0.5424, 0.7547], ["O", 0.8212, 0.9025, 0.6138], ["O", 0.0929, 0.3301, 0.9496], ["Ga", 0.6356, 0.3359, 0.8478], ["Ti", 0.0483, 0.0964, 0.853], ["O", 0.2421, 0.5013, 0.5969], ["O", 0.9451, 0.7246, 0.9589], ["O", 0.5284, 0.7855, 0.4989], ["O", 0.4004, 0.5243, 0.6636], ["Ga", 0.0576, 0.1284, 0.5757], ["O", 0.8893, 0.5931, 0.8314], ["O", 0.1316, 0.1051, 0.7167], ["Ga", 0.1113, 0.9568, 0.6993], ["O", 0.6781, 0.9885, 0.8057], ["Ti", 0.7727, 0.5073, 0.8049], ["Ga", 0.4896, 0.5412, 0.8585], ["Ga", 0.5998, 0.1778, 0.9209], ["O", 0.3333, 0.4271, 0.8164], ["O", 0.11, 0.0993, 0.9731], ["O", 0.3837, 0.5933, 0.5354], ["Ga", 0.8508, 0.0652, 0.912], ["O", 0.146, 0.5101, 0.8677], ["Ga", 0.1982, 0.9204, 0.6152], ["Ti", 0.7766, 0.9858, 0.5645], ["O", 0.4717, 0.2925, 0.753], ["O", 0.6823, 0.7922, 0.6641], ["O", 0.3729, 0.5453, 0.9084], ["O", 0.6287, 0.6334, 0.4306], ["Ga", 0.6353, 0.8475, 0.7838], ["O", 0.168, 0.5821, 0.6756], ["O", 0.9975, 0.7276, 0.4763], ["O", 0.8026, 0.3542, 0.8157], ["Ga", 0.5854, 0.1843, 0.7559], ["O", 0.8211, 0.8799, 0.5293], ["Ga", 0.1115, 0.6239, 0.4847], ["Ga", 0.3874, 0.8064, 0.8379], ["Ga", 0.9952, 0.5695, 0.8726], ["Ti", 0.6354, 0.8938, 0.5048], ["O", 0.3221, 0.0029, 0.7472], ["Ga", 0.4671, 0.4447, 0.5199], ["O", 0.0978, 0.2761, 0.5632], ["O", 0.6535, 0.1083, 0.9665], ["O", 0.7393, 0.2364, 0.7462], ["O", 0.4603, 0.7189, 0.5954], ["O", 0.7308, 0.1923, 0.4529], ["O", 0.6302, 0.6127, 0.9812], ["O", 0.9504, 0.21, 0.6826], ["Ti", 0.6029, 0.043, 0.8486], ["O", 0.189, 0.8582, 0.666], ["O", 0.3267, 0.3564, 0.5314], ["O", 0.5811, 0.4829, 0.5545], ["O", 0.9026, 0.2047, 0.9363], ["O", 0.1264, 0.1252, 0.4328], ["O", 0.68, 0.833, 0.7333], ["Ti", 0.122, 0.3597, 0.8983], ["O", 0.1159, 0.8632, 0.9328], ["O", 0.0797, 0.4951, 0.4557], ["O", 0.3833, 0.8629, 0.4354], ["O", 0.2872, 0.7953, 0.5279], ["O", 0.4972, 0.2801, 0.9478], ["Ti", 0.9052, 0.0162, 0.6405], ["Ga", 0.6815, 0.6863, 0.7082], ["O", 0.4998, 0.3856, 0.8746], ["Ga", 0.9048, 0.8489, 0.4833], ["O", 0.1496, 0.5977, 0.9813], ["O", 0.449, 0.7718, 0.9631], ["O", 0.1034, 0.0598, 0.8023], ["O", 0.7481, 0.8227, 0.463], ["O", 0.7635, 0.0571, 0.6727], ["Ga", 0.247, 0.9347, 0.9114], ["Ga", 0.2455, 0.5572, 0.827], ["O", 0.8454, 0.9548, 0.9523], ["O", 0.5542, 0.6052, 0.7236], ["O", 0.8935, 0.0928, 0.5828], ["O", 0.0208, 0.6598, 0.7288], ["Ga", 0.8354, 0.3519, 0.9221], ["O", 0.3467, 0.0728, 0.5092], ["O", 0.0, 0.7295, 0.8776], ["Ga", 0.3914, 0.6976, 0.4937], ["Ga", 0.4969, 0.8759, 0.6028], ["Ga", 0.9906, 0.9727, 0.7764], ["O", 0.557, 0.6654, 0.8891], ["O", 0.3846, 0.6412, 0.833], ["O", 0.9518, 0.4338, 0.8967]]}, "structure_after_r2scan": {"lattice_angstrom": [[11.361, 0.0, 0.0], [0.0, 11.361, 0.0], [0.0, 0.0, 34.134]], "sites_fractional": [["Ge", 0.0137, 0.0228, 0.4142], ["Ge", 0.2239, 0.2235, 0.4134], ["Ge", 0.9803, 0.4675, 0.4158], ["Ge", 0.2743, 0.7629, 0.4135], ["Ge", 0.4869, 0.9701, 0.4214], ["Ge", 0.7715, 0.2641, 0.4129], ["Ge", 0.5159, 0.5182, 0.4186], ["Ge", 0.7276, 0.7286, 0.4137], ["Ge", 0.1216, 0.3687, 0.3732], ["Ge", 0.3769, 0.1182, 0.3781], ["Ge", 0.1222, 0.8732, 0.3771], ["Ge", 0.3805, 0.6226, 0.3735], ["Ge", 0.6209, 0.3722, 0.3773], ["Ge", 0.8788, 0.1281, 0.3716], ["Ge", 0.6228, 0.8733, 0.3747], ["Ge", 0.8793, 0.6213, 0.3772], ["Ge", 0.0007, 0.25, 0.3302], ["Ge", 0.2514, 0.9956, 0.3342], ["Ge", 0.9998, 0.7478, 0.3341], ["Ge", 0.2489, 0.4982, 0.3334], ["Ge", 0.4986, 0.2468, 0.3346], ["Ge", 0.7497, 0.0, 0.3332], ["Ge", 0.5003, 0.7499, 0.3317], ["Ge", 0.7473, 0.5, 0.3345], ["Ge", 0.125, 0.125, 0.2912], ["Ge", 0.375, 0.375, 0.2912], ["Ge", 0.125, 0.625, 0.2912], ["Ge", 0.375, 0.875, 0.2912], ["Ge", 0.625, 0.125, 0.2912], ["Ge", 0.875, 0.375, 0.2912], ["Ge", 0.625, 0.625, 0.2912], ["Ge", 0.875, 0.875, 0.2912], ["Ge", 0.0, 0.0, 0.2496], ["Ge", 0.25, 0.25, 0.2496], ["Ge", 0.0, 0.5, 0.2496], ["Ge", 0.25, 0.75, 0.2496], ["Ge", 0.5, 0.0, 0.2496], ["Ge", 0.75, 0.25, 0.2496], ["Ge", 0.5, 0.5, 0.2496], ["Ge", 0.75, 0.75, 0.2496], ["Ge", 0.125, 0.375, 0.208], ["Ge", 0.375, 0.125, 0.208], ["Ge", 0.125, 0.875, 0.208], ["Ge", 0.375, 0.625, 0.208], ["Ge", 0.625, 0.375, 0.208], ["Ge", 0.875, 0.125, 0.208], ["Ge", 0.625, 0.875, 0.208], ["Ge", 0.875, 0.625, 0.208], ["Ge", 0.0, 0.25, 0.1664], ["Ge", 0.25, 0.0, 0.1664], ["Ge", 0.0, 0.75, 0.1664], ["Ge", 0.25, 0.5, 0.1664], ["Ge", 0.5, 0.25, 0.1664], ["Ge", 0.75, 0.0, 0.1664], ["Ge", 0.5, 0.75, 0.1664], ["Ge", 0.75, 0.5, 0.1664], ["Ge", 0.125, 0.125, 0.1248], ["Ge", 0.375, 0.375, 0.1248], ["Ge", 0.125, 0.625, 0.1248], ["Ge", 0.375, 0.875, 0.1248], ["Ge", 0.625, 0.125, 0.1248], ["Ge", 0.875, 0.375, 0.1248], ["Ge", 0.625, 0.625, 0.1248], ["Ge", 0.875, 0.875, 0.1248], ["Ge", 0.001, 0.9998, 0.0801], ["Ge", 0.2459, 0.2526, 0.0835], ["Ge", 0.9997, 0.4957, 0.0842], ["Ge", 0.2494, 0.7555, 0.0825], ["Ge", 0.5007, 0.003, 0.0799], ["Ge", 0.7495, 0.2491, 0.081], ["Ge", 0.4988, 0.4999, 0.0854], ["Ge", 0.7518, 0.7564, 0.0832], ["Ge", 0.1133, 0.366, 0.0407], ["Ge", 0.3658, 0.133, 0.0391], ["Ge", 0.1289, 0.874, 0.036], ["Ge", 0.3806, 0.6282, 0.045], ["Ge", 0.6173, 0.3798, 0.0416], ["Ge", 0.8849, 0.1362, 0.0375], ["Ge", 0.6337, 0.8792, 0.0378], ["Ge", 0.8801, 0.6272, 0.0452], ["Ge", 0.02, 0.238, 0.9856], ["Ge", 0.2304, 0.0275, 0.9954], ["Ge", 0.0318, 0.7064, 0.0003], ["Ge", 0.2412, 0.5072, 0.0095], ["Ge", 0.4538, 0.2976, 0.0003], ["Ge", 0.7551, 0.0182, 0.9966], ["Ge", 0.5279, 0.7232, 0.0032], ["Ge", 0.7351, 0.5239, 0.0066], ["Ti", 0.3336, 0.3366, 0.771], ["O", 0.9642, 0.699, 0.6317], ["Ga", 0.2101, 0.1208, 0.7639], ["O", 0.1765, 0.3329, 0.6629], ["O", 0.6993, 0.7897, 0.8171], ["Ti", 0.2775, 0.9444, 0.5336], ["O", 0.2835, 0.288, 0.4548], ["O", 0.4617, 0.1587, 0.87], ["O", 0.9617, 0.8297, 0.798], ["Ga", 0.0814, 0.7401, 0.7747], ["O", 0.5546, 0.9373, 0.8645], ["Ga", 0.9072, 0.5586, 0.716], ["Ga", 0.391, 0.4022, 0.9225], ["O", 0.7989, 0.5982, 0.6793], ["Ti", 0.0841, 0.2774, 0.701], ["Ga", 0.1888, 0.3993, 0.554], ["O", 0.0652, 0.2551, 0.8665], ["Ga", 0.3062, 0.1909, 0.8592], ["Ti", 0.9585, 0.8423, 0.9195], ["O", 0.2196, 0.8091, 0.8021], ["Ga", 0.6472, 0.8102, 0.8699], ["O", 0.6588, 0.239, 0.8289], ["Ga", 0.6231, 0.1564, 0.4909], ["O", 0.6914, 0.1045, 0.5357], ["Ga", 0.5692, 0.5998, 0.5797], ["O", 0.3033, 0.4866, 0.7371], ["O", 0.313, 0.0043, 0.9531], ["O", 0.9345, 0.9825, 0.4553], ["O", 0.9605, 0.9228, 0.6753], ["Ga", 0.8653, 0.7801, 0.8375], ["O", 0.2925, 0.199, 0.8056], ["O", 0.1179, 0.8813, 0.7423], ["O", 0.5648, 0.055, 0.712], ["Ga", 0.1143, 0.7133, 0.648], ["O", 0.2731, 0.3166, 0.8956], ["O", 0.1558, 0.5587, 0.5329], ["O", 0.1894, 0.2832, 0.7472], ["O", 0.7999, 0.828, 0.8853], ["O", 0.5653, 0.9937, 0.4699], ["O", 0.7042, 0.34, 0.9093], ["O", 0.8679, 0.0329, 0.75], ["O", 0.5077, 0.2668, 0.4959], ["Ti", 0.3081, 0.8601, 0.757], ["O", 0.7076, 0.6531, 0.599], ["O", 0.8327, 0.4543, 0.9748], ["O", 0.2059, 0.0654, 0.8716], ["O", 0.8698, 0.3696, 0.4329], ["Ga", 0.8278, 0.1354, 0.712], ["O", 0.3383, 0.7417, 0.7225], ["O", 0.4572, 0.5155, 0.4674], ["O", 0.9589, 0.0131, 0.8854], ["O", 0.6358, 0.512, 0.8335], ["Ga", 0.3485, 0.22, 0.4972], ["O", 0.1383, 0.5876, 0.7859], ["O", 0.539, 0.9282, 0.6408], ["O", 0.8952, 0.1501, 0.8249], ["O", 0.4412, 0.8465, 0.7944], ["O", 0.0857, 0.0381, 0.6226], ["Ti", 0.4033, 0.5926, 0.7088], ["O", 0.6967, 0.1071, 0.8963], ["O", 0.6027, 0.8961, 0.5549], ["Ga", 0.1447, 0.5404, 0.7298], ["Ti", 0.6323, 0.9443, 0.6828], ["O", 0.3438, 0.9434, 0.5849], ["O", 0.1864, 0.7505, 0.5973], ["Ga", 0.2562, 0.466, 0.6482], ["O", 0.2537, 0.6725, 0.4574], ["Ti", 0.2717, 0.6447, 0.5652], ["Ga", 0.4121, 0.7192, 0.9193], ["O", 0.3236, 0.8266, 0.8881], ["Ti", 0.8058, 0.7136, 0.635], ["Ga", 0.7922, 0.2358, 0.7966], ["O", 0.1368, 0.9917, 0.551], ["O", 0.345, 0.4094, 0.9797], ["O", 0.0188, 0.4345, 0.7198], ["O", 0.786, 0.6039, 0.7534], ["O", 0.8103, 0.8915, 0.6097], ["O", 0.0838, 0.3424, 0.9498], ["Ga", 0.6359, 0.3649, 0.8601], ["Ti", 0.0316, 0.1077, 0.8478], ["O", 0.2442, 0.4986, 0.5953], ["O", 0.944, 0.7345, 0.9583], ["O", 0.5288, 0.7567, 0.4926], ["O", 0.402, 0.5207, 0.6617], ["Ga", 0.0579, 0.1242, 0.5759], ["O", 0.8786, 0.6129, 0.8323], ["O", 0.1238, 0.1057, 0.7141], ["Ga", 0.1082, 0.9597, 0.6929], ["O", 0.6005, 0.0435, 0.7957], ["Ti", 0.7694, 0.5345, 0.8018], ["Ga", 0.4869, 0.5607, 0.8622], ["Ga", 0.6283, 0.2074, 0.9335], ["O", 0.3376, 0.4197, 0.8152], ["O", 0.1099, 0.1137, 0.9777], ["O", 0.3864, 0.5761, 0.5331], ["Ga", 0.8477, 0.0834, 0.9163], ["O", 0.1406, 0.5141, 0.8666], ["Ga", 0.1943, 0.9175, 0.6097], ["Ti", 0.767, 0.9912, 0.5614], ["O", 0.4701, 0.2726, 0.7563], ["O", 0.7141, 0.7945, 0.6713], ["O", 0.3743, 0.5639, 0.9129], ["O", 0.6368, 0.6121, 0.4285], ["Ga", 0.6009, 0.8809, 0.7841], ["O", 0.1757, 0.5871, 0.6747], ["O", 0.0244, 0.7553, 0.4862], ["O", 0.8296, 0.3949, 0.7984], ["Ga", 0.574, 0.1522, 0.7535], ["O", 0.8071, 0.895, 0.5224], ["Ga", 0.1092, 0.6245, 0.4852], ["Ga", 0.3474, 0.7971, 0.8358], ["Ga", 0.9937, 0.5846, 0.8709], ["Ti", 0.6307, 0.8659, 0.5004], ["O", 0.3213, 0.0115, 0.7469], ["Ga", 0.4677, 0.4281, 0.518], ["O", 0.0991, 0.2707, 0.5627], ["O", 0.6563, 0.1287, 0.9788], ["O", 0.7276, 0.2182, 0.7469], ["O", 0.4498, 0.7051, 0.5911], ["O", 0.7209, 0.1775, 0.451], ["O", 0.6304, 0.619, 0.9826], ["O", 0.9396, 0.2225, 0.6866], ["Ti", 0.587, 0.0866, 0.8515], ["O", 0.1912, 0.8582, 0.6614], ["O", 0.3271, 0.3429, 0.5326], ["O", 0.5809, 0.4667, 0.5533], ["O", 0.8953, 0.2198, 0.9434], ["O", 0.1244, 0.1177, 0.4329], ["O", 0.6363, 0.8399, 0.7341], ["Ti", 0.1122, 0.3678, 0.8983], ["O", 0.1024, 0.8874, 0.9307], ["O", 0.0543, 0.5006, 0.4586], ["O", 0.3781, 0.8635, 0.4357], ["O", 0.2931, 0.7807, 0.5255], ["O", 0.4897, 0.2805, 0.9485], ["Ti", 0.8951, 0.9998, 0.6364], ["Ga", 0.6871, 0.6882, 0.7142], ["O", 0.4928, 0.407, 0.8789], ["Ga", 0.9024, 0.8477, 0.4802], ["O", 0.1456, 0.6069, 0.9829], ["O", 0.4512, 0.7867, 0.9643], ["O", 0.0941, 0.0591, 0.7985], ["O", 0.7522, 0.7973, 0.4611], ["O", 0.7648, 0.0519, 0.6686], ["Ga", 0.235, 0.9546, 0.9096], ["Ga", 0.2402, 0.5414, 0.8244], ["O", 0.8385, 0.9661, 0.9541], ["O", 0.5523, 0.6019, 0.7218], ["O", 0.8965, 0.081, 0.5824], ["O", 0.0263, 0.6658, 0.7281], ["Ga", 0.8501, 0.3756, 0.9301], ["O", 0.3393, 0.0621, 0.5059], ["O", 0.0033, 0.7435, 0.8765], ["Ga", 0.3906, 0.6712, 0.4895], ["Ga", 0.491, 0.8629, 0.5953], ["Ga", 0.9935, 0.9669, 0.7692], ["O", 0.5482, 0.6952, 0.887], ["O", 0.3703, 0.6365, 0.8341], ["O", 0.9485, 0.4519, 0.8968]]}, "definitions": "The barrier for holes is the channel's valence edge less the insulator's, and that for electrons is the insulator's conduction edge less the channel's. By our own rule, the glass's valence edge passes over one filled level for every 20 anions, which in oxides usually puts it 0.2 to 0.7 eV under the highest, and with nitrogen can put it further. Its conduction edge passes over up to as many empty levels that are spread over fewer than ten atoms.", "run_times": ["r²SCAN and HSE06 on the channel's crystal in our DFT code (8 atoms): 44 s on 16 vCPUs (Intel Xeon).", "melt, quench and vibrations of the glass with PET-MAD, 6 runs (114 atoms): 1,312 to 3,942 s each on 4 vCPUs (AMD EPYC, Intel Xeon).", "r²SCAN relaxation of the glass in our DFT code, 6 runs (114 atoms): 257 to 960 s each on 16 vCPUs (AMD EPYC, Intel Xeon).", "levels of the glass in our DFT code, once with HSE06 and twice with dielectric-dependent PBE0, 6 runs (114 atoms): 387 to 901 s each on 16 vCPUs (AMD EPYC, Intel Xeon).", "melt and quench of the insulator on the channel with PET-MAD, 10 runs (247 atoms): 592 to 2,670 s each on 16 vCPUs (AMD EPYC, Intel Xeon).", "r²SCAN relaxation of the stack in our DFT code, 10 runs (247 atoms): 220 to 1,071 s each on 16 vCPUs (AMD EPYC, Intel Xeon)."]}